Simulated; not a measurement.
{"formula": "NbMnRuGa", "space_group": "F-43m", "property": "magnetic moments under pressure", "method": {"name": "r²SCAN, from cells of slightly less and more volume with the shape and atoms relaxed, at 0 K", "program": "dft", "known_error": "In our tests of r²SCAN on three strongly magnetic metals, the net moment's fall with pressure was within 12% of the measured one in two of them, but three times too small in YFe₂, and in 29 crystals whose d ln m/d ln V was 1 or more, another meta-GGA found no magnetic order in half, and typically differed by a factor of two in the rest."}, "notes": ["The remaining notes are on the crystal's structure and ground state.", "r²SCAN can give a metal moments that are too large, or that the real one lacks, and can choose the wrong order."], "caution": "The crystal's structure or ground state is in some doubt; see the notes after the results.", "structure": {"cell": {"a": 6.188}, "sites": [["Nb", "4a", 0, 0, 0], ["Mn", "4c", 0.25, 0.25, 0.25], ["Ru", "4d", 0.75, 0.75, 0.75], ["Ga", "4b", 0.5, 0.5, 0.5]], "relaxed_in": "r²SCAN", "starting_structure": "a calculated one from the Open Quantum Materials Database"}, "values": {"log_moment_slope_with_log_volume": 0.86, "hydrostatic_bulk_modulus_GPa": 176}, "ground_state": {"method": "r²SCAN", "program": "dft", "energy_above_hull_meV_per_atom": 81, "magnetic_order": "antiferromagnetic"}, "notes_on_the_results": {"notes": ["With 2% less and more volume (steps of 0.02 in ln V), and the shape and atoms relaxed, in the same magnetic order, the pressure changes by +3.65 and −3.38 GPa, which is a bulk modulus of 176 GPa.", "The integral of the spin density's size, which is 1.03 μB per atom, changes by −1.80% when squeezed and by +1.63% when stretched, so d ln m/d ln V is 0.86.", "The remaining notes are on the crystal's structure and ground state.", "In its magnetic order, a distortion strains the crystal by up to 2.5%, which is averaged out in the structure that is given."]}, "run_times": {"this_property": ["r²SCAN relaxation in a fixed cell, 7 runs (16 atoms, 392 k-points, spin-polarised, 1 step): 36 to 80 s each on 16 vCPUs (Intel Xeon), summing to 6.1 min."]}}